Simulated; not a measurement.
{"formula": "C5H11N3S", "space_group": "P2_1/c", "property": "Bader charges", "method": {"name": "r²SCAN+rVV10, with Bader's analysis of the density", "program": "our DFT code", "known_error": "In our tests on over 100 crystals, our DFT code's and VASP's mean charges of an element differed by 0.01 e in the median, and by about 0.3 e at most, in perchlorates, where our DFT code's match a calculation with all the electrons."}, "notes": ["Sites are numbered by element in the order of the structure's list, and are given only where an element's atoms differ by 0.05 e or more.", "A Bader charge is not an oxidation state: in a salt it's usually smaller, and in an alloy it also counts how the atoms share the space.", "Our own script averages the atoms' charges, and gives any maximum of the density on a bond between two like atoms of a non-metal or metalloid to those atoms.", "The remaining notes are on the crystal's structure and ground state.", "In a crystal of molecules, the gap in r²SCAN+rVV10 was typically 35 to 45% narrower than by G₀W₀ in our tests."], "values": {"mean_charges_e": {"C": 0.44, "H": 0.15, "N": -1.23, "S": -0.13}, "charges_of_unlike_sites_e": {"C1": 0.79, "C2": 0.37, "C3": 0.37, "C4": 0.33, "C5": 0.35, "H1": 0.52, "H2": 0.02, "H3": 0.4, "H4": 0.37, "H5": 0.04, "H6": 0.02, "H7": 0.03, "H8": 0.05, "H9": 0.05, "H10": 0.07, "H11": 0.03, "N1": -1.27, "N2": -1.3, "N3": -1.12}, "mean_basin_volumes_Å3": {"C": 7.7, "H": 5.6, "N": 12.7, "S": 33.4}}, "structure": {"cell": {"a": 6.548, "b": 8.913, "c": 13.075, "beta": 115.87}, "sites": [["C", "4e", 0.1098, 0.1545, 0.1328], ["C", "4e", 0.168, 0.0478, 0.3888], ["C", "4e", 0.1674, 0.5314, 0.7851], ["C", "4e", 0.1985, 0.502, 0.3962], ["C", "4e", 0.2731, 0.6256, 0.4869], ["H", "4e", 0.0467, 0.7149, 0.0156], ["H", "4e", 0.0947, 0.644, 0.7767], ["H", "4e", 0.1412, 0.0207, 0.6218], ["H", "4e", 0.1548, 0.6328, 0.1906], ["H", "4e", 0.1939, 0.1083, 0.9323], ["H", "4e", 0.257, 0.1548, 0.3994], ["H", "4e", 0.2652, -0.0187, 0.4651], ["H", "4e", 0.305, 0.4953, 0.3515], ["H", "4e", 0.3581, 0.581, 0.5731], ["H", "4e", 0.3411, 0.5414, 0.7946], ["H", "4e", 0.386, 0.7067, 0.4742], ["N", "4e", 0.032, 0.0489, 0.1812], ["N", "4e", 0.0577, 0.6949, 0.4674], ["N", "4e", 0.0569, 0.5772, 0.1175], ["S", "4e", 0.3749, 0.2269, 0.1887]], "relaxed_in": "r²SCAN+rVV10", "starting_structure": "a measured one from the Crystallography Open Database"}, "ground_state": {"method": "r²SCAN+rVV10", "program": "our DFT code", "energy_above_hull_meV_per_atom": 135, "magnetic_order": "none"}, "notes_on_the_results": {"notes": ["The remaining notes are on the crystal's structure and ground state.", "Its volume ends 6% smaller and its cell's b ends 6% shorter than in the measured structure from which it began. The calculation leaves out thermal and zero-point expansion."]}, "run_times": {"this_property": ["Our DFT code, r²SCAN+rVV10 single point with Bader charges (80 atoms, 72 k-points): 28 s on 16 vCPUs (AMD EPYC)."]}}